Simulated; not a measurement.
{"formula": "W2RhIr", "space_group": "Pmm2", "property": "optical response and colour of a metal", "method": {"name": "r²SCAN", "program": "dft", "known_error": "In our tests on 21 metals, its reflectance near 633 nm missed the measured one by 4 percentage points in the median, but by 19 to 28 in copper, TiN and AuAl₂, and in an earlier test by 38 in VN."}, "notes": ["The spectrum is that of independent particles, without local fields or spin–orbit coupling. The free electrons' damping isn't calculated, but taken as 0.1 eV. The transitions between bands are smeared by 0.1 eV, and their lifetimes, which would smooth peaks and dips, are left out.", "A reflectance is a flat surface's at normal incidence, and the colour is that of its mirror reflection in daylight. They and ε are means over polarisations. The film is free-standing and has that mean ε, and the sunlight is AM1.5G. The sphere is far smaller than the wavelength, and a value for a range is a mean over photon energy. The dip is the lowest clear local minimum from 390 to 750 nm, and its place is only rough.", "The lowest plasmon is taken as the first energy at which ε₁ rises through zero with an ε₂ under 2, or under 5 if that zero is sharp."], "values": {"unscreened_plasma_energy_of_free_electrons_eV": 6.57, "least_unscreened_plasma_energy_over_polarisations_eV": 6.2, "polarisation_of_plasmon_and_onset": "along a", "lowest_plasmon_eV": null, "interband_onset_eV": null, "reflectance_percent": {"450 nm": 56, "550 nm": 52, "633 nm": 50, "650 nm": 51}, "permittivity_at_633_nm": {"ε1": 6.1, "ε2": 20}, "dip_in_reflectance": {"wavelength_nm": 610, "reflectance_percent": 49}, "interband_ε2": {"0.5 eV": 27, "0.75 eV": 22, "1 eV": 25, "1.25 eV": 26, "1.5 eV": 28, "2 eV": 19, "3 eV": 28, "5 eV": 16}, "colour_CIELAB": {"L*": 77, "a*": -1, "b*": -4, "C*": 4}, "sunlight_absorbed_by_an_opaque_piece_percent": 40, "daylight_through_a_10_nm_film_percent": 19, "width_of_hyperbolic_range_eV": 0.0, "absorption_of_a_small_sphere_in_water_um2_per_um3": {"400 to 700 nm": 8.0, "700 to 1350 nm": 5.1}, "mean_interband_ε2_from_800_to_2500_nm": 25}, "structure": {"cell": {"a": 2.756, "b": 4.445, "c": 4.817}, "sites": [["W", "1a", 0, 0, 0], ["W", "1b", 0, 0.5, 0.3459], ["Rh", "1c", 0.5, 0, 0.495], ["Ir", "1d", 0.5, 0.5, 0.8469]], "relaxed_in": "r²SCAN", "starting_structure": "a calculated one from the Open Quantum Materials Database"}, "ground_state": {"method": "r²SCAN", "program": "dft", "energy_above_hull_meV_per_atom": 24, "magnetic_order": "none"}, "notes_on_the_results": {"notes": ["The free electrons' plasma energy is 6.57 eV (7.1 along a, 6.3 along b and 6.2 along c). The plasmon is given for light polarised along a, where the crystal conducts best. That polarisation's ε₁ first rises through zero at 1.15 eV, but with an ε₂ of 29 that is too damped to count as a plasmon. That polarisation has no plasmon up to 24 eV.", "Up to 8 eV, the mean ε₂ of the transitions between bands has local peaks of 28 at 1.5 eV and 29 at 2.9 eV. For light polarised along a, the ε₂ of the transitions between bands is already over 1 at 0.3 eV, the lowest energy that is looked at, so no onset is given.", "At 633 nm, by axis, ε is 0.57 + 25i along a, 6.8 + 22i along b and 11 + 12i along c. Depending on the polarisation, it reflects 57% along a, 51% along b and 41% along c, a contrast of 17 points by the unrounded values.", "Between 0.5 and 5 eV, a small sphere of it in water absorbs with its most prominent peak at 1.88 eV, where its cross-section for each volume is 7.9 μm² per μm³ and ε is 8.6 + 13i for the polarisation that absorbs most. By 5 eV that cross-section has risen further, to 29. The sphere's plasmon needs ε₁ near −3.5 and a small ε₂.", "From 1.15 eV to 1.94 eV, ε₁ is negative for one polarisation and positive for another, and that is the widest of several such stretches. But to count as hyperbolic it has to be larger in size than ε₂ in both, and no such range is 0.05 eV wide. Within that stretch it comes nearest at 1.27 eV, where ε is 6.6 + 32i along a, −3.4 + 34i along b and −4.3 + 19i along c."]}, "run_times": {"this_property": ["r²SCAN single point with independent-particle optics (4 atoms, 1,008 k-points, 504-point k-mesh for the optics, 72 bands, k·p interpolation between the k-points): 62 s on 4 vCPUs (AMD EPYC)."]}}